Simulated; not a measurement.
{"formula": "KTlPbO2", "space_group": "C2/m", "property": "relaxed structure and formation energy", "method": {"name": "r²SCAN+rVV10", "program": "dft", "known_error": "On layered crystals in our tests, it missed measured formation enthalpies by 0.08 eV per atom and volumes by 1.9% on average. Its competing phases and elements may have used any of our builds. Put on one zero, their energies agreed within 0.13 meV per atom in nine of ten, but about one magnetic run in fifty ended in another state."}, "notes": ["A learned potential took the relaxation's first steps, and DFT finished it. No distortion of lower symmetry was looked for, except any that an order of spins or orbitals brings, so the crystal may be unstable against one.", "The values with spin–orbit coupling rest on a further run, with no atom moved. All the others leave it out. In our tests on four compounds of Pb, formation energies lay 0.12 eV per atom below measured enthalpies on average without the coupling, and 0.03 below with it.", "The hull is built from a list of measured and predicted phases of these elements, in the same method. Most of those were relaxed by a learned potential and then loosely by DFT, which in a few left the potential's cell as it was.", "Without spin–orbit coupling, which lowers free atoms of Tl, Pb, Bi and Po, the cohesive energy is too high.", "A label such as O1 counts that element's sites, in the structure's order.", "The formation energy is relative to bcc K, hcp Tl, fcc Pb and O₂ molecules.", "Our list of phases has no other structure of this formula, so none was compared.", "The gap in r²SCAN+rVV10 is typically 20 to 30% too narrow, by our tests."], "values": {"formation_energy_eV_per_atom": -1.163, "energy_above_hull_meV_per_atom": 55, "cohesive_energy_eV_per_atom": 3.58, "band_gap_eV": 1.42, "gap_is_direct": false, "least_direct_gap_eV": 1.61, "density_g_per_cm3": 6.99, "volume_Å3_per_atom": 22.92, "magnetic_order": "none", "formation_energy_with_spin_orbit_eV_per_atom": -1.108, "band_gap_with_spin_orbit_eV": 1.4, "least_direct_gap_with_spin_orbit_eV": 1.58, "dimensions_of_bonding": 2, "is_polar": false, "nearest_neighbours_Å": {"Pb–O": 2.16, "Tl–O": 2.43, "K–O": 2.57}, "neighbours": {"K": "3 O (1 at 2.57 and 2 at 2.66 Å) [KO₃, flat, with angles of 82 and 139°]", "Tl": "3 O (1 at 2.43 and 2 at 2.44 Å) [distorted TlO₃ trigonal pyramid]", "Pb": "3 O (1 at 2.16 and 2 at 2.23 Å) [distorted PbO₃ trigonal pyramid]", "O1": "2 Pb at 2.23 Å, 1 Tl at 2.43 Å and 1 K at 2.57 Å", "O2": "1 Pb at 2.16 Å, 2 Tl at 2.44 Å and 2 K at 2.66 Å"}, "shortest_distances_of_other_pairs_Å": {"K–Tl": 3.43, "K–K": 3.49, "Tl–Tl": 3.49, "Pb–Pb": 3.49, "Tl–Pb": 3.51, "K–Pb": 3.89}, "lowest_mixture_of_other_formulas": [{"formula": "K2Pb2O3", "space_group": "I2_13", "share_of_atoms": 0.7, "formation_energy_eV_per_atom": -1.449, "structure_is_from": "the Materials Project"}, {"formula": "Tl2O", "space_group": "R-3m", "share_of_atoms": 0.3, "formation_energy_eV_per_atom": -0.68, "structure_is_from": "the Materials Project"}], "energy_above_that_mixture_meV_per_atom": 55}, "structure": {"cell": {"a": 19.292, "b": 3.494, "c": 6.818, "beta": 93.97}, "sites": [["K", "4i", 0.129, 0, 0.3033], ["Tl", "4i", 0.2088, 0, 0.7692], ["Pb", "4i", 0.4491, 0, 0.228], ["O", "4i", 0.1, 0, 0.9292], ["O", "4i", 0.36, 0, 0.4023]], "relaxed_in": "r²SCAN+rVV10", "before_relaxation": {"source": "a calculated one from the Alexandria database", "space_group": "C2/m", "cell": {"a": 20.693, "b": 3.599, "c": 6.955, "beta": 94.79}, "sites": [["K", "4i", 0.1304, 0, 0.3015], ["Tl", "4i", 0.2056, 0, 0.7677], ["Pb", "4i", 0.4426, 0, 0.2301], ["O", "4i", 0.1033, 0, 0.9276], ["O", "4i", 0.3598, 0, 0.408]]}}, "notes_on_the_results": {"notes": ["Through its 3 O, Tl shares edges with 2 Pb, and corners with 2 Tl (Tl–O–Tl 91°). Through its 3 O, Pb shares edges with 2 Tl, and corners with 2 Pb (Pb–O–Pb 103°). That count leaves out K.", "The strongest bonds, judged by their lengths, form layers, and the shortest contact between those is Pb–Pb at 3.79 Å.", "No moments survive from a start with parallel spins.", "The band gap is indirect, from a point near k = (0.03, 0.3, −0.47) to Γ. The least direct gap lies at Γ. Here k is in the reciprocal axes of the conventional cell."]}, "run_times": {"relaxation_and_ground_state": ["The learned potential PET-MAD, first guess at the structure, which DFT may not use (10 atoms): 12 s on 4 vCPUs (AMD EPYC).", "r²SCAN+rVV10 single point, 2 runs (10 atoms): 7 s (36 k-points) and 14 s (40 k-points, spin-polarised) on 4 vCPUs (AMD EPYC).", "r²SCAN+rVV10 single point (10 atoms, 225 k-points): 8 s on 16 vCPUs (AMD EPYC).", "r²SCAN+rVV10 relaxation (10 atoms, 40 k-points, 9 steps): 11 s on 16 vCPUs (Intel Xeon).", "r²SCAN+rVV10 single point with band energies (10 atoms, 40 k-points, bands at 89 k-points): 6 s on 16 vCPUs (AMD EPYC).", "r²SCAN+rVV10 single point with band energies, 2 runs (10 atoms, 40 k-points): 9 s (bands at 20 k-points) and 9 s (bands at 15 k-points) on 4 vCPUs (AMD EPYC).", "r²SCAN+rVV10+SOC single point with band energies (10 atoms, 36 k-points, bands at 12 k-points): 7 s on 16 vCPUs (AMD EPYC).", "Together these used 12 vCPU-minutes."]}}